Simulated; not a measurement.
{"formula": "Ba2SrZn", "space_group": "P4mm", "property": "Bader charges", "method": {"name": "r²SCAN, with Bader's analysis of the density", "program": "our DFT code", "known_error": "In our tests on over 100 crystals, our DFT code's and VASP's mean charges of an element differed by 0.01 e in the median, and by about 0.3 e at most, in perchlorates, where our DFT code's match a calculation with all the electrons."}, "notes": ["Sites are numbered by element in the order of the structure's list, and are given only where an element's atoms differ by 0.05 e or more.", "A Bader charge is not an oxidation state: in a salt it's usually smaller, and in an alloy it also counts how the atoms share the space.", "Our own script averages the atoms' charges, and gives any maximum of the density on a bond between two like atoms of a non-metal or metalloid to those atoms.", "Electrons between the atoms, as in an electride, count as an atom's unless the density has a maximum there."], "caution": "The crystal's structure or ground state is in some doubt; see the notes after the results.", "values": {"mean_charges_e": {"Ba": 0.4, "Sr": 0.85, "Zn": -1.61}, "charges_of_unlike_sites_e": {"Ba1": 0.75, "Ba2": 0.05}, "mean_basin_volumes_Å3": {"Ba": 52.2, "Sr": 34.8, "Zn": 47.0}, "electrons_outside_the_atoms_per_formula_unit": 0.04}, "structure": {"cell": {"a": 4.109, "c": 11.092}, "sites": [["Ba", "1a", 0, 0, 0], ["Ba", "1b", 0.5, 0.5, 0.3419], ["Sr", "1a", 0, 0, 0.6625], ["Zn", "1b", 0.5, 0.5, 0.8197]], "relaxed_in": "r²SCAN", "starting_structure": "a calculated one from the Alexandria database"}, "ground_state": {"method": "r²SCAN", "program": "our DFT code", "energy_above_hull_meV_per_atom": 20, "magnetic_order": "none"}, "notes_on_the_results": {"notes": ["The density has maxima away from the nuclei, whose 0.04 electrons per formula unit belong to no atom.", "The remaining notes are on the crystal's structure and ground state.", "Another structure of this formula, one from Alexandria in space group P4/mmm, lies 6 meV per atom below the crystal.", "No moments are counted, by the atomic spheres and the net moment, but the run that gives the ground state's energy is spin-polarised, which the real crystal may not be. Its spin density's absolute value adds up to 0.33 μB per atom. Other results here may be for a state without spin."]}, "run_times": {"this_property": ["Our DFT code, r²SCAN single point with Bader charges (4 atoms, 1,152 k-points, spin-polarised): 5.7 min on 4 vCPUs (Intel Xeon)."]}}